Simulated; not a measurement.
{"formula": "Li5NpO6", "space_group": "C2/m", "property": "electric field gradients and quadrupole couplings", "method": {"name": "r²SCAN", "program": "dft", "known_error": "In our tests on 74 crystals, 83 quadrupole couplings of various elements lay typically 10% from the measured ones, and within 25% four times in five, though small ones can be far off."}, "notes": ["The gradients are for atoms at rest. Vzz is the tensor's principal value of largest size. A coupling is the size of eQVzz/h, for the isotope's tabulated quadrupole moment Q (Stone, IAEA, INDC(NDS)-0833, 2021). A site's number counts its element's sites in the structure's order. The gradients are calculated with harder PAW data than usual, which can change the gradients at elements other than Np by about a tenth.", "Spin–orbit coupling is left out, which can move the gradients at and beside Np. In our tests it moved some heavy elements' by next to nothing, and Bi's in Bi₂Se₃ by over half.", "The remaining notes are on the crystal's structure and ground state.", "Where empty 5f levels set the gap, that in r²SCAN can be far narrower than a hybrid functional's, and we haven't tested it against measurement.", "With spin–orbit coupling a gap in r²SCAN is usually too narrow, so it needn't be nearer the real one than the gap without."], "structure": {"cell": {"a": 5.183, "b": 9.032, "c": 5.132, "beta": 109.04}, "sites": [["Li", "2a", 0, 0, 0], ["Li", "4g", 0, 0.3145, 0], ["Li", "4h", 0, 0.1675, 0.5], ["Np", "2d", 0, 0.5, 0.5], ["O", "4i", 0.2612, 0, 0.7307], ["O", "8j", 0.2379, 0.3416, 0.7425]], "relaxed_in": "r²SCAN", "starting_structure": "a calculated one from the Alexandria database"}, "values": {"sites": {"Li1": {"Vzz_1e21_V_per_m2": 0.071, "asymmetry": 0.73, "isotope": "7Li", "quadrupole_coupling_size_MHz": 0.069, "highest_NQR_line_MHz": 0.037}, "Li2": {"Vzz_1e21_V_per_m2": -0.059, "asymmetry": 0.03, "isotope": "7Li", "quadrupole_coupling_size_MHz": 0.057, "highest_NQR_line_MHz": 0.028}, "Li3": {"Vzz_1e21_V_per_m2": -0.025, "asymmetry": 0.16, "isotope": "7Li", "quadrupole_coupling_size_MHz": 0.024, "highest_NQR_line_MHz": 0.012}, "Np": {"Vzz_1e21_V_per_m2": 18.8, "asymmetry": 0.24, "Vzz_axis": "towards a neighbouring O"}, "O1": {"Vzz_1e21_V_per_m2": 2.96, "asymmetry": 0.2, "isotope": "17O", "quadrupole_coupling_size_MHz": 1.83, "highest_NQR_line_MHz": 0.545}, "O2": {"Vzz_1e21_V_per_m2": 2.71, "asymmetry": 0.22, "isotope": "17O", "quadrupole_coupling_size_MHz": 1.68, "highest_NQR_line_MHz": 0.498}}}, "ground_state": {"method": "r²SCAN", "program": "dft", "energy_above_hull_meV_per_atom": 0, "magnetic_order": "none"}, "run_times": {"this_property": ["r²SCAN single point with electric field gradients (12 atoms, 320 k-points, 800 eV cutoff): 68 s on 4 vCPUs (Intel Xeon)."]}}